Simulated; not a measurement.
{"formula": "YNi4As", "space_group": "Cmmm", "property": "plasma frequency and Fermi velocity", "method": {"name": "r²SCAN", "program": "The DFT code and BoltzTraP2 26.3.1", "known_error": "In our tests on 28 metals, its plasma frequencies missed the measured ones by 13% in the median and were mostly too high, most of all in the magnets Fe and FeSn, at 1.7 and 2.6 times the measured."}, "notes": ["BoltzTraP2 interpolated the bands from 406 irreducible k-points. The sums over the Fermi surface are at 300 K, without spin–orbit coupling. The plasma frequency is Drude's, unscreened. All electrons are taken to have one mean free path λ, which isn't calculated. Correlations that make electrons heavier are left out."], "values": {"plasma_frequency_eV": 4.46, "rms_fermi_velocity_1e5_m_per_s": 3.9, "resistivity_times_mean_free_path_1e-16_ohm_m2": 10.6, "lowest_plasma_frequency_eV": 3.85, "highest_plasma_frequency_eV": 4.98, "resistivity_times_mean_free_path_along_best_axis_1e-16_ohm_m2": 9.46, "resistivity_times_mean_free_path_along_worst_axis_1e-16_ohm_m2": 13.1}, "structure": {"cell": {"a": 5.01, "b": 8.264, "c": 3.97}, "sites": [["Y", "2a", 0, 0, 0], ["Ni", "4f", 0.25, 0.25, 0.5], ["Ni", "4i", 0, 0.3353, 0], ["As", "2c", 0.5, 0, 0.5]], "relaxed_in": "r²SCAN", "starting_structure": "a calculated one, made by putting other elements into a structure from the Materials Project or the Crystallography Open Database and relaxing it with the learned potential PET-OMat"}, "ground_state": {"method": "r²SCAN", "program": "dft", "energy_above_hull_meV_per_atom": 110, "magnetic_order": "none"}, "notes_on_the_results": {"notes": ["The plasma frequency is 4.98 eV along b, 4.47 along c and 3.85 along a, with a root mean square of 4.46. On their own k-mesh, these sums have 0.69 states per eV and atom at the Fermi level.", "The resistivity times λ is 9.46 × 10⁻¹⁶ Ω m² along b, 9.98 along c and 13.1 along a, with a harmonic mean of 10.6."]}, "run_times": {"this_property": ["r²SCAN single point with band energies, 2 runs (6 atoms, 576 k-points): 13 s (bands at 161 k-points) and 20 s (bands at 320 k-points) on 4 vCPUs (AMD EPYC).", "r²SCAN single point with band energies (6 atoms, 576 k-points, bands at 406 k-points): 8 s on 16 vCPUs (AMD EPYC).", "BoltzTraP2, band interpolation and Boltzmann transport, 2 runs (6 atoms, 5 bands): 7 s (161 irreducible k-points) and 7 s (406 irreducible k-points) on 4 vCPUs.", "Together these used 5.3 vCPU-minutes."]}}